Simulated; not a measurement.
{"formula": "Y3GeSe2", "space_group": "Immm", "property": "plasma frequency and Fermi velocity", "method": {"name": "r²SCAN", "program": "The DFT code and BoltzTraP2 26.3.1", "known_error": "In our tests on 28 metals, its plasma frequencies missed the measured ones by 13% in the median and were mostly too high, most of all in the magnets Fe and FeSn, at 1.7 and 2.6 times the measured."}, "notes": ["BoltzTraP2 interpolated the bands from 578 irreducible k-points. The sums over the Fermi surface are at 300 K, without spin–orbit coupling. The plasma frequency is Drude's, unscreened. All electrons are taken to have one mean free path λ, which isn't calculated. Correlations that make electrons heavier are left out."], "caution": "The crystal's structure or ground state is in some doubt; see the notes after the results.", "structure": {"cell": {"a": 4.12, "b": 5.79, "c": 12.386}, "sites": [["Y", "2a", 0, 0, 0], ["Y", "4i", 0, 0, 0.3422], ["Ge", "2d", 0.5, 0, 0.5], ["Se", "4j", 0.5, 0, 0.169]], "relaxed_in": "r²SCAN", "starting_structure": "a calculated one, made by putting other elements into a structure from the Materials Project or the Crystallography Open Database and relaxing it with the learned potential PET-OMat"}, "values": {"plasma_frequency_eV": 3.98, "rms_fermi_velocity_1e5_m_per_s": 7.41, "resistivity_times_mean_free_path_1e-16_ohm_m2": 23.4, "lowest_plasma_frequency_eV": 3.67, "highest_plasma_frequency_eV": 4.29, "resistivity_times_mean_free_path_along_best_axis_1e-16_ohm_m2": 21.0, "resistivity_times_mean_free_path_along_worst_axis_1e-16_ohm_m2": 26.9}, "ground_state": {"method": "r²SCAN", "program": "dft", "energy_above_hull_meV_per_atom": 0, "magnetic_order": "none"}, "notes_on_the_results": {"notes": ["The plasma frequency is 4.29 eV along b, 3.96 along c and 3.67 along a, with a root mean square of 3.98. On their own k-mesh, these sums have 0.27 states per eV and atom at the Fermi level.", "The resistivity times λ is 21.0 × 10⁻¹⁶ Ω m² along b, 23.2 along c and 26.9 along a, with a harmonic mean of 23.4.", "The remaining notes are on the crystal's structure and ground state.", "Learned potentials relaxed some other structures of this formula and put them higher, and DFT didn't calculate them, so one may still be lower."]}, "run_times": {"this_property": ["r²SCAN single point with band energies (6 atoms, 320 k-points, bands at 93 k-points): 17 s on 4 vCPUs (AMD EPYC).", "r²SCAN single point with band energies, 4 runs (6 atoms, 320 k-points): from 9 s (bands at 320 k-points) to 11 s (bands at 249 k-points) on 16 vCPUs, summing to 40 s.", "BoltzTraP2, band interpolation and Boltzmann transport, 3 runs (6 atoms, 3 bands): from 6 s (93 irreducible k-points) to 7 s (578 irreducible k-points) on 4 vCPUs (AMD EPYC), summing to 19 s.", "Together these used 13 vCPU-minutes."]}}